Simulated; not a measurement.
{"formula": "K2VH2F8", "space_group": "P2_1/c", "property": "effective masses", "method": {"name": "r²SCAN+U without spin–orbit coupling or phonons, as the bare bands' conductivity masses, averaged over each edge's carriers at 300 K", "program": "The DFT code and BoltzTraP2 26.3.1"}, "notes": ["A carrier's mass is the harmonic mean over directions.", "The distance to the next band is the least at one k-point, among the states within 0.1 eV of the edge.", "A density-of-states mass is that of one band with both spins which would hold as many carriers.", "The moments are held in their order, which a real crystal may have lost at 300 K. Another order, even of nearly the same energy, can halve or double a heavy mass.", "Values are capped at 50 mₑ. A heavier mass is only rough, and the interpolation's noise can make it far too light.", "These masses can depend strongly on the U, and with the same U two codes differed by a quarter in one of our tests. Real carriers in such a crystal may hop as small polarons, which are left out.", "Coordinates of k are in the reciprocal axes of the conventional cell.", "The remaining notes are on the crystal's structure and ground state.", "In our tests on five chlorides and bromides, the gap in r²SCAN with a U was up to 1.5 eV too narrow. We have tested no fluoride, whose gap may be several eV too narrow.", "r²SCAN+U can choose the wrong magnetic order, or give one to a crystal that really has none.", "A U can give moments to a compound with one d electron that really has none, as it does the metal SrVO₃, and VO₂, whose ions really pair."], "caution": "Some of these results are doubtful; see the notes after them.", "structure": {"cell": {"a": 5.242, "b": 7.974, "c": 8.534, "beta": 92.25}, "sites": [["K", "4e", 0.4271, 0.1866, 0.7104], ["V", "2a", 0, 0, 0], ["H", "4e", 0.1357, 0.6652, 0.0534], ["F", "4e", 0.0926, 0.2278, 0.9648], ["F", "4e", 0.1714, 0.0046, 0.1906], ["F", "4e", 0.2835, 0.5684, 0.4017], ["F", "4e", 0.2986, 0.6077, 0.0611]], "relaxed_in": "r²SCAN+U (U = 1 eV on V)", "starting_structure": "a guess, made by putting other elements into another crystal's structure, and relaxing or resizing it with learned potentials"}, "values": {"electron_mass_mₑ": "over 50", "electron_masses_by_direction_mₑ": {"along b": "over 50", "along c": "over 50", "normal to the bc plane": "over 50"}, "electron_density_of_states_mass_mₑ": 19, "effective_density_of_conduction_states_at_300_K_per_cm3": 2.1e+21, "conduction_bottom_at": "Γ", "distance_to_the_next_conduction_band_of_its_spin_eV": 0.0, "distance_to_the_conduction_bottom_of_the_other_spin_eV": 0.71, "hole_mass_mₑ": "over 50", "hole_masses_by_direction_mₑ": {"along b": "over 50", "at 12° from the normal to the ab plane": "over 50", "at 12° from a": "over 50"}, "hole_density_of_states_mass_mₑ": 18, "effective_density_of_valence_states_at_300_K_per_cm3": 2e+21, "valence_top_at": "zone-boundary point k = (0.5, 0, 0)", "distance_to_the_next_valence_band_of_its_spin_eV": 0.0, "distance_to_the_valence_top_of_the_other_spin_eV": 2.59}, "ground_state": {"method": "r²SCAN+U", "program": "dft", "energy_above_hull_meV_per_atom": 0, "magnetic_order": "ferromagnetic", "kind_of_order_is_decided_in_this_method": false}, "notes_on_the_results": {"notes": ["The conduction band comes within 0.02 eV of its bottom at the zone-boundary point k = (0.5, 0, 0) too.", "Electrons, whose edge lies at Γ: 73 mₑ along b, 73 along c and 480 normal to the bc plane, with a harmonic mean of 100. Their band comes within 0.02 eV of that edge at the zone-boundary point k = (0.5, 0, 0), where the gap counts as direct. Their density-of-states mass, that of one band with both spins which would hold as many carriers as all their valleys do, is 19.1 mₑ. At the edge's own wavevector, the next band of its spin lies 0.07 eV higher. Among the states within 0.1 eV of the edge, that vertical distance falls to zero. The other spin's edge lies about 0.71 eV higher.", "Holes, whose edge lies at the zone-boundary point k = (0.5, 0, 0): 180 mₑ along b, 250 at 12° from the normal to the ab plane and 260 at 12° from a, with a harmonic mean of 220. Their density-of-states mass, that of one band with both spins which would hold as many carriers as all their valleys do, is 18.4 mₑ. At the edge's own wavevector, the next band of its spin lies 0.04 eV lower. Among the states within 0.1 eV of the edge, that vertical distance falls to zero. The other spin's edge lies about 2.59 eV lower.", "The gap of these bands, 1.54 eV, is well under HSE06's, 3.45, but HSE06 can overstate the gaps of such compounds, so either may be the nearer.", "The remaining notes are on the crystal's structure and ground state.", "The magnetic order is undecided, since the lowest states are too close to rank with confidence."], "on_the_method": {"known_error": "We have no test on magnets or on bands as narrow as its electrons' and holes', whose masses depend strongly on the functional and the U, and whose real carriers often hop as small polarons."}}, "run_times": {"this_property": ["r²SCAN+U single point with band energies, 4 runs (26 atoms, 128 k-points, spin-polarised): from 28 s (bands at 36 k-points) to 2.1 min (bands at 320 k-points) on 16 vCPUs (Intel Xeon), summing to 5.2 min.", "BoltzTraP2, band interpolation and Boltzmann transport (26 atoms, 6 bands, 52 irreducible k-points): 3 s on 4 vCPUs (Intel Xeon).", "Together these used 84 vCPU-minutes."]}}